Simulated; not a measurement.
{"formula": "Rb2MnSeS2", "space_group": "C2/m", "property": "effective masses", "method": {"name": "r²SCAN+rVV10 without spin–orbit coupling or phonons, as the bare bands' conductivity masses, averaged over each edge's carriers at 300 K", "program": "The DFT code and BoltzTraP2 26.3.1"}, "notes": ["A carrier's mass is the harmonic mean over directions.", "The distance to the next band is the least at one k-point, among the states within 0.1 eV of the edge.", "The moments are held in their order, which a real crystal may have lost at 300 K. Another order, even of nearly the same energy, can halve or double a heavy mass.", "Values are capped at 50 mₑ. A heavier mass is only rough, and the interpolation's noise can make it far too light.", "The remaining notes are on the crystal's structure and ground state.", "Without a U, the gap in r²SCAN+rVV10 of a compound with moments on an open d shell can be several times too narrow.", "r²SCAN+rVV10 can choose the wrong magnetic order, or give one to a crystal that really has none."], "caution": "Some of these results are doubtful; see the notes after them.", "structure": {"cell": {"a": 12.809, "b": 6.846, "c": 9.405, "beta": 119.84}, "sites": [["Rb", "4i", 0.0816, 0, 0.3612], ["Rb", "4i", 0.299, 0, 0.1685], ["Mn", "4i", 0.3922, 0, 0.8336], ["Se", "4i", 0.388, 0, 0.5896], ["S", "4g", 0, 0.2613, 0], ["S", "4i", 0.2065, 0, 0.7643]], "relaxed_in": "r²SCAN+rVV10", "starting_structure": "a calculated one from the Open Quantum Materials Database"}, "values": {"electron_mass_mₑ": 4.0, "electron_masses_by_direction_mₑ": {"along b": 1.5, "at 10° from c": 13, "at 10° from the normal to the bc plane": "over 50"}, "electron_density_of_states_mass_mₑ": 8.1, "effective_density_of_conduction_states_at_300_K_per_cm3": 5.8e+20, "distance_to_the_next_conduction_band_of_its_spin_eV": 0.0, "hole_mass_mₑ": 11, "hole_masses_by_direction_mₑ": {"at 2° from c": 4.8, "along b": 20, "at 2° from the normal to the bc plane": "over 50"}, "hole_density_of_states_mass_mₑ": 11, "effective_density_of_valence_states_at_300_K_per_cm3": 9e+20, "distance_to_the_next_valence_band_of_its_spin_eV": 0.0}, "ground_state": {"method": "r²SCAN+rVV10", "program": "dft", "energy_above_hull_meV_per_atom": 98, "magnetic_order": "antiferromagnetic"}, "notes_on_the_results": {"notes": ["Electrons: 1.51 mₑ along b, 13.2 at 10° from c and 59 at 10° from the normal to the bc plane, with a harmonic mean of 3.98. Their density-of-states mass, with all bands and valleys, is 8.08 mₑ. At the edge's own wavevector, the next band of its spin lies 0.04 eV higher. Among the states within 0.1 eV of the edge, that vertical distance falls to zero.", "Holes: 4.75 mₑ at 2° from c, 20.4 along b and 65 at 2° from the normal to the bc plane, with a harmonic mean of 10.9. Their density-of-states mass, with all bands and valleys, is 10.9 mₑ. At the edge's own wavevector, the next band of its spin lies 0.11 eV lower. Among the states within 0.1 eV of the edge, that vertical distance falls to zero.", "The gap of these bands, 0.36 eV, is well under HSE06's, 1.05, but HSE06 can overstate the gaps of such compounds, so either may be the nearer.", "The real crystal may be a metal, without these band edges.", "The magnetic cell is twice as large as the crystal's primitive cell. That folds the bands, so the next band can be the same one, brought from another wavevector."], "on_the_method": {"known_error": "We have no test on magnets or on bands as narrow as its electrons' and holes', whose masses depend strongly on the functional, and whose real carriers often hop as small polarons."}}, "run_times": {"this_property": ["r²SCAN+rVV10 single point with band energies, 6 runs (24 atoms, 72 k-points, spin-polarised): from 42 s (bands at 26 k-points) to 4.1 min (bands at 320 k-points) on 16 vCPUs (Intel Xeon), summing to 14 min.", "BoltzTraP2, band interpolation and Boltzmann transport (24 atoms, 16 bands, 371 irreducible k-points): 4 s on 4 vCPUs (Intel Xeon).", "Together these used 3.7 vCPU-hours."]}}